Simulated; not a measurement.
{"formula": "SrMn(SeO4)2", "space_group": "R-3", "property": "magnetic ground state among collinear orders", "method": {"name": "r²SCAN+U (U = 1.7 eV on Mn)", "program": "dft", "known_error": "On oxides and halides with a U in our tests, it told rightly whether a magnet has a net moment or is an antiferromagnet in 158 of 184, missed measured ordered moments by 0.3 μB on average, and gave an order to 10 of 11 that really have none. Its competing phases and elements may have used one too. Put on one zero, their energies agreed within 0.13 meV per atom in nine of ten, but about one magnetic run in fifty ended in another state."}, "notes": ["The moments are spins alone, and a site's is that within a sphere whose radius is about 0.4 of its atom's shortest bond.", "In our tests on oxides of divalent Mn or Ni, the gap in r²SCAN with a U was mostly too narrow, by up to 1.8 eV."], "caution": "Some of these results are doubtful; see the notes after them.", "structure": {"cell": {"a": 5.021, "c": 21.846}, "sites": [["Sr", "3a", 0, 0, 0], ["Mn", "3b", 0, 0, 0.5], ["Se", "6c", 0, 0, 0.2483], ["O", "6c", 0, 0, 0.3237], ["O", "18f", 0.009, 0.3188, 0.7735]], "relaxed_in": "r²SCAN+U (U = 1.7 eV on Mn)", "starting_structure": "a calculated one from the Alexandria database"}, "values": {"magnetic_order": "ferromagnetic", "kind_of_order_is_decided_in_this_method": false, "net_moment_μB_per_formula_unit": 5.0, "magnetisation_T": 0.37, "site_moments_μB": {"Mn": 4.3}, "list_of_orders": [{"order": "parallel spins", "energy_meV_per_magnetic_atom": 0}, {"order": "spins opposed in none of the Mn–Mn pairs at 5.02 Å and all at 7.84 Å", "energy_meV_per_magnetic_atom": 0.0}, {"order": "spins opposed in 2/3 of the Mn–Mn pairs at 5.02 Å and 1/3 at 7.84 Å", "energy_meV_per_magnetic_atom": 0.4}, {"order": "spins opposed in 2/3 of the Mn–Mn pairs at 5.02 Å and 2/3 at 7.84 Å", "energy_meV_per_magnetic_atom": 0.5}]}, "ground_state": {"method": "r²SCAN+U", "program": "dft", "energy_above_hull_meV_per_atom": 81}, "notes_on_the_results": {"notes": ["By their coarse meshes of k-points, the list's energies can be several meV off.", "The lowest orders that were compared lie within 1 meV per magnetic atom of each other, so in this method the crystal would order only below about 10 K, if at all, unless other pairs of spins couple more strongly.", "The magnetic order is undecided, since the lowest states are too close to rank with confidence. One of them has opposed spins and no net moment, and the values are for another.", "This is the lowest state found from four collinear starts. The list's distances and energies, per Mn, are from rougher runs with fewer k-points, on the structure relaxed from parallel spins. With the full k-points, and relaxed only where that promised a gain, the best other state lies within 0.1 meV per Mn of it. The gap depends on the order: in r²SCAN+U and on the same k-points, another state, with opposed spins and no net moment, has a gap that is 0.12 eV wider. In the rougher runs, an opposed order at +0.4 meV per Mn has a gap in r²SCAN+U that is 0.19 eV wider than parallel spins'."]}}